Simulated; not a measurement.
{"formula": "TlAg2PO4", "space_group": "I222", "property": "effective masses", "method": {"name": "r²SCAN without spin–orbit coupling or phonons, as the bare bands' conductivity masses, averaged over each edge's carriers at 300 K", "program": "The DFT code and BoltzTraP2 26.3.1", "known_error": "In our tests against HSE06 with spin–orbit coupling, r²SCAN's mean masses were 8% off for the electrons of 12 semiconductors and 13% off for the holes of nine, which were mostly too light."}, "notes": ["A carrier's mass is the harmonic mean over directions.", "The distance to the next band is the least at one k-point, among the states within 0.1 eV of the edge.", "Spin–orbit coupling on its heavy atoms can change the masses markedly.", "Coordinates of k are in the reciprocal axes of the conventional cell.", "The remaining notes are on the crystal's structure and ground state.", "r²SCAN puts Cu's and Ag's filled d levels too high, so such a compound's gap is typically 0.8 to 1.5 eV too narrow, and can close."], "values": {"electron_mass_mₑ": 0.59, "electron_masses_by_direction_mₑ": {"along a": 0.47, "along b": 0.67, "along c": 0.7}, "electron_density_of_states_mass_mₑ": 0.97, "effective_density_of_conduction_states_at_300_K_per_cm3": 2.4e+19, "conduction_bottom_at": "zone-boundary point k = (0.5, 0, 0.5)", "distance_to_the_next_conduction_band_eV": 2.54, "hole_mass_mₑ": 1.4, "hole_masses_by_direction_mₑ": {"along b": 0.81, "along c": 1.6, "along a": 2.7}, "hole_density_of_states_mass_mₑ": 1.5, "effective_density_of_valence_states_at_300_K_per_cm3": 4.7e+19, "valence_top_at": "zone-boundary point k = (0, 0, 1)", "distance_to_the_next_valence_band_eV": 0.65}, "structure": {"cell": {"a": 5.569, "b": 5.88, "c": 7.238}, "sites": [["Tl", "2a", 0, 0, 0], ["Ag", "4j", 0, 0.5, 0.285], ["P", "2c", 0, 0, 0.5], ["O", "8k", 0.1612, 0.1532, 0.3772]], "relaxed_in": "r²SCAN", "starting_structure": "a calculated one from the Alexandria database"}, "ground_state": {"method": "r²SCAN", "program": "dft", "energy_above_hull_meV_per_atom": 0, "magnetic_order": "none"}, "run_times": {"this_property": ["r²SCAN single point with band energies, 2 runs (8 atoms, 72 k-points): 12 s (bands at 89 k-points) and 17 s (bands at 225 k-points) on 4 vCPUs (AMD EPYC).", "r²SCAN single point with band energies, 3 runs (8 atoms, 72 k-points): from 12 s to 17 s (both of those: bands at 320 k-points) on 16 vCPUs, summing to 44 s.", "BoltzTraP2, band interpolation and Boltzmann transport (8 atoms, 2 bands, 528 irreducible k-points): 8 s on 4 vCPUs (Intel Xeon).", "Together these used 14 vCPU-minutes."]}}